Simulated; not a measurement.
{"formula": "MgCu6Ga6", "space_group": "Immm", "property": "optical response and colour of a metal", "method": {"name": "r²SCAN", "program": "dft", "known_error": "In our tests on 21 metals, its reflectance near 633 nm missed the measured one by 4 percentage points in the median, but by 19 to 28 in copper, TiN and AuAl₂, and in an earlier test by 38 in VN."}, "notes": ["The spectrum is that of independent particles, without local fields or spin–orbit coupling. The free electrons' damping isn't calculated, but taken as 0.1 eV. The transitions between bands are smeared by 0.1 eV, and their lifetimes, which would smooth peaks and dips, are left out.", "A reflectance is a flat surface's at normal incidence, and the colour is that of its mirror reflection in daylight. They and ε are means over polarisations. The film is free-standing and has that mean ε, and the sunlight is AM1.5G. The sphere is far smaller than the wavelength, and a value for a range is a mean over photon energy.", "r²SCAN puts the filled d bands of Cu too high, so any transitions from them begin too low, in a true metal by some tenths of an eV.", "The lowest plasmon is taken as the first energy at which ε₁ rises through zero with an ε₂ under 2, or under 5 if that zero is sharp. The strongest peak of energy loss can lie far higher. Over 8 eV ε₁ often grazes zero, so the plasmon can be many eV wide, and another zero could have counted. Its energy hasn't been tested against measurement."], "structure": {"cell": {"a": 5.051, "b": 8.316, "c": 8.705}, "sites": [["Mg", "2a", 0, 0, 0], ["Cu", "4h", 0, 0.2582, 0.5], ["Cu", "8k", 0.25, 0.25, 0.25], ["Ga", "4g", 0, 0.3479, 0], ["Ga", "4i", 0, 0, 0.3425], ["Ga", "4j", 0.5, 0, 0.1786]], "relaxed_in": "r²SCAN", "starting_structure": "a calculated one from the Alexandria database"}, "values": {"unscreened_plasma_energy_of_free_electrons_eV": 5.6, "least_unscreened_plasma_energy_over_polarisations_eV": 5.41, "polarisation_of_plasmon_and_onset": "none, as they are those of the mean ε", "lowest_plasmon_eV": 14.77, "interband_onset_eV": null, "reflectance_percent": {"450 nm": 71, "550 nm": 71, "633 nm": 69, "650 nm": 69}, "permittivity_at_633_nm": {"ε1": -14, "ε2": 28}, "interband_ε2": {"0.5 eV": 132, "0.75 eV": 88, "1 eV": 59, "1.25 eV": 42, "1.5 eV": 39, "2 eV": 28, "3 eV": 13, "5 eV": 5.9}, "plasmonic_quality_−ε1/ε2_at_633_nm": 0.5, "colour_CIELAB": {"L*": 87, "a*": -1, "b*": 0, "C*": 1}, "sunlight_absorbed_by_an_opaque_piece_percent": 26, "daylight_through_a_10_nm_film_percent": 15, "width_of_hyperbolic_range_eV": 0.0, "absorption_of_a_small_sphere_in_water_um2_per_um3": {"400 to 700 nm": 11, "700 to 1350 nm": 2.8}, "mean_interband_ε2_from_800_to_2500_nm": 67}, "ground_state": {"method": "r²SCAN", "program": "dft", "energy_above_hull_meV_per_atom": 25, "magnetic_order": "none"}, "notes_on_the_results": {"notes": ["The free electrons' plasma energy is 5.60 eV (5.7 along a, 5.7 along b and 5.4 along c). With the transitions between bands, the lowest plasmon lies at 14.77 eV, where the mean ε₁ rises through zero and ε₂, with the free electrons' part, is 0.60.", "The mean ε₂ of the transitions between bands is already over 1 at 0.3 eV, the lowest energy that is looked at, so no onset is given. A clear window, in which it stays under 1 just above the plasmon, is looked for only where the plasmon lies under 5 eV.", "At 633 nm, depending on the polarisation, it reflects 71% along a, 65% along b and 70% along c, a contrast of 6 points.", "The absorption of a small sphere of it in water has no strong, clear peak between 0.5 and 5 eV, but rises to 86 μm² per μm³ by 5 eV. The sphere's plasmon needs ε₁ near −3.5 and a small ε₂."]}, "run_times": {"this_property": ["r²SCAN single point with independent-particle optics (13 atoms, 360 k-points, 161 bands, k·p interpolation between the k-points): 2.5 min on 4 vCPUs (AMD EPYC)."]}}